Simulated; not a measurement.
{"material": "amorphous Ta₇₄Te₂₆ oxide", "family": "optical oxide films and glasses", "design": {"base": "Ta", "second": "Te", "second_percent": 26, "third": null, "third_percent": 0, "fourth": null, "fourth_percent": 0}, "nominal_atomic_percent": {"O": 70.33, "Ta": 21.96, "Te": 7.72}, "method": "One cell of this glass, which learned potentials quenched from the melt and DFT then relaxed. One cell's values scatter about the glass's. Springs kept the hot anions from pairing. So fast a quench leaves more disorder than a real glass has, and the composition may really crystallise or unmix. VASP then calculated the cells in r²SCAN+rVV10 at one k-point, without spin. A learned potential proposes how the ions follow a strain or a field, and directions in which it slides are pinned. That can leave one cell's modulus a fifth too high. The moduli are Voigt's averages, an upper bound. Neighbours are counted within 1.32 times the cation's usual distance to its three nearest anions, and their means are over the cations. The mean bond length averages each kind of bond's median. The formation energy is from the elements' crystals and molecules, with no correction. The electrons' responses are plain r²SCAN's. The spectrum is of independent electrons on a finer mesh, with the empty bands raised by HSE06's shift. Tauc's line is fitted where α is 30,000 to 200,000 per cm, and no gap is given where it ends well below the cells' lowest transitions. The index is at 633 nm, from ε∞ in a finite field, with that spectrum's dispersion.", "check_against_measurements": {"summary": "Against measurements on dense films and bulk glasses of oxides and oxynitrides, this method's mean error, and its root-mean-square error in a change, were: density 1% low and 5% (45 cases); Young's modulus 18% low and 21% (29 cases); index 1% high and 3% (34 cases); dielectric constant κ 3% low and 37% (76 cases); Tauc gap 13% low and 23% (31 cases, and 1 with no value). Over amorphous materials of all sorts, they were 1% high and 2% for 50 bond lengths, and 1% high and 13% for 53 coordination numbers. No formation energy or thermal conductivity was compared.", "properties": {"density": {"bar": "met", "least_change_taken_as_resolved": "12%"}, "Young's modulus": {"bar": "missed, with an error in a change of 21% (23% among films), against a bar of 11% and 64% for predicting no change", "least_change_taken_as_resolved": "26%"}, "refractive index": {"bar": "missed, with an error in a change of 4.1% among films, against a bar of 3.5% and 19% for predicting no change", "least_change_taken_as_resolved": "7%"}, "dielectric constant κ": {"bar": "missed, with an error in a change of 37% (45% among films), against a bar of 15% and 90% for predicting no change", "least_change_taken_as_resolved": "57%"}, "Tauc gap": {"bar": "missed, with an error in a change of 23%, against a bar of 9% and 39% for predicting no change", "least_change_taken_as_resolved": "26%"}, "mean bond length": {"bar": "missed, with an error in a change of 2.7% among films, against a bar of 2% and 22% for predicting no change", "least_change_taken_as_resolved": "4%"}, "mean coordination number": {"bar": "missed, with an error in a change of 13% (15% among films), against a bar of 10% and 69% for predicting no change", "least_change_taken_as_resolved": "17%"}}}, "atoms_in_the_cell": {"O": 71, "Ta": 22, "Te": 8}, "density_g_per_cm3": 7.034, "youngs_modulus_gpa": 60.958, "mean_coordination": 5.167, "mean_bond_length_angstrom": 1.953, "formation_energy_ev_per_atom": -2.55, "static_dielectric_constant": 20.678, "refractive_index": 2.134, "tauc_gap_ev": 4.183, "bulk_modulus_gpa": 46.177, "shear_modulus_gpa": 23.812, "electronic_dielectric_constant": 4.342, "hse06_gap_between_levels_at_gamma_ev": 4.233, "failures": [], "structure_from_the_learned_potential": {"cubic_cell_side_angstrom": 11.382, "positions_angstrom": {"O": [[2.249, 3.477, 1.408], [0.127, 2.141, 7.916], [1.861, 8.486, 5.943], [4.461, 10.423, 6.362], [1.563, 0.743, 2.076], [9.85, 10.396, 0.494], [8.206, 7.182, 8.036], [3.328, 7.696, 3.058], [7.107, 1.262, 1.936], [6.185, 9.26, 8.861], [10.102, 1.15, 2.437], [1.66, 3.806, 6.58], [8.879, 1.842, 0.118], [9.487, 8.98, 2.977], [3.307, 4.042, 4.678], [8.202, 7.087, 4.739], [7.92, 0.309, 4.967], [1.364, 6.027, 5.848], [7.564, 9.904, 6.864], [6.045, 6.185, 3.539], [7.664, 5.806, 10.491], [1.222, 4.189, 8.996], [11.042, 10.009, 5.514], [2.762, 1.562, 6.098], [0.641, 8.201, 3.523], [1.193, 2.958, 3.642], [1.325, 9.799, 8.471], [5.057, 6.811, 0.947], [7.854, 7.081, 1.419], [0.308, 5.067, 11.296], [5.903, 1.108, 6.102], [10.597, 7.662, 0.611], [3.16, 4.678, 10.529], [5.977, 8.554, 5.295], [5.751, 5.721, 6.44], [11.32, 0.265, 9.765], [4.718, 4.308, 2.68], [7.539, 4.192, 1.568], [5.947, 10.702, 3.708], [10.256, 3.637, 2.064], [6.438, 4.041, 8.635], [10.702, 3.103, 5.509], [3.261, 5.885, 7.923], [6.123, 3.54, 5.098], [3.829, 6.582, 5.296], [3.869, 8.719, 10.667], [8.571, 2.164, 6.976], [5.558, 4.451, 11.029], [10.458, 5.383, 4.448], [8.457, 10.998, 9.445], [9.278, 4.093, 8.944], [2.637, 0.487, 8.217], [8.39, 4.851, 6.675], [5.755, 10.882, 11.176], [10.511, 7.584, 6.247], [0.729, 7.287, 8.283], [8.385, 8.593, 10.458], [2.123, 2.043, 9.911], [2.862, 10.745, 4.139], [4.559, 9.567, 1.824], [10.06, 9.362, 8.101], [4.326, 0.721, 1.757], [1.517, 5.629, 3.521], [3.842, 3.293, 8.269], [2.124, 9.535, 1.284], [7.424, 9.768, 1.491], [5.423, 6.433, 8.936], [8.273, 2.713, 3.859], [1.943, 6.899, 0.841], [10.846, 5.096, 7.109], [0.255, 2.313, 0.2]], "Ta": [[7.845, 5.252, 8.633], [7.455, 2.06, 5.461], [8.213, 9.109, 8.464], [1.608, 3.655, 10.918], [2.972, 10.873, 2.275], [10.12, 3.21, 7.337], [8.898, 8.628, 0.881], [0.704, 4.338, 4.922], [6.651, 5.608, 0.694], [9.448, 6.16, 5.781], [5.042, 4.966, 4.664], [0.186, 2.174, 2.054], [4.691, 4.692, 9.349], [6.324, 10.681, 5.588], [9.615, 0.344, 10.648], [3.5, 7.98, 1.151], [2.208, 2.443, 7.864], [8.588, 2.629, 1.987], [2.117, 7.241, 4.428], [6.087, 11.116, 1.794], [0.252, 8.862, 7.136], [1.309, 5.632, 7.749]], "Te": [[3.346, 3.022, 2.992], [4.652, 7.1, 7.124], [0.23, 6.259, 1.4], [2.713, 11.022, 6.105], [1.761, 11.147, 9.775], [11.031, 9.836, 3.607], [6.815, 7.91, 3.733], [5.781, 9.041, 10.68]]}}, "structure_relaxed_by_dft": {"cubic_cell_side_angstrom": 11.316, "positions_angstrom": {"O": [[2.221, 3.452, 1.422], [0.181, 2.042, 7.859], [1.879, 8.451, 5.894], [4.424, 10.38, 6.303], [1.537, 0.706, 2.031], [9.794, 10.345, 0.498], [8.229, 7.111, 7.938], [3.318, 7.679, 3.037], [7.037, 1.285, 1.943], [6.15, 9.193, 8.783], [10.023, 1.128, 2.482], [1.655, 3.804, 6.548], [8.833, 1.842, 0.147], [9.409, 8.904, 2.956], [3.24, 4.077, 4.568], [8.12, 6.994, 4.712], [7.861, 0.363, 4.941], [1.352, 6.002, 5.799], [7.548, 9.847, 6.792], [5.998, 6.168, 3.454], [7.598, 5.759, 10.465], [1.178, 4.133, 8.945], [10.969, 9.97, 5.455], [2.751, 1.574, 6.039], [0.617, 8.188, 3.482], [1.193, 2.89, 3.632], [1.385, 9.753, 8.399], [4.96, 6.74, 0.912], [7.775, 7.049, 1.412], [0.267, 5.018, 11.242], [5.876, 1.136, 6.133], [10.531, 7.612, 0.582], [3.132, 4.665, 10.465], [5.953, 8.512, 5.252], [5.756, 5.751, 6.39], [0.009, 0.219, 9.736], [4.722, 4.26, 2.638], [7.499, 4.168, 1.612], [5.866, 10.681, 3.665], [10.22, 3.625, 2.078], [6.423, 4.018, 8.592], [10.656, 3.082, 5.51], [3.259, 5.854, 7.858], [6.047, 3.541, 5.104], [3.804, 6.547, 5.275], [3.828, 8.661, 10.572], [8.577, 2.082, 7.029], [5.526, 4.366, 10.989], [10.393, 5.354, 4.457], [8.434, 10.942, 9.391], [9.28, 4.056, 8.958], [2.72, 0.474, 8.17], [8.347, 4.706, 6.652], [5.696, 10.793, 11.056], [10.453, 7.558, 6.193], [0.726, 7.264, 8.229], [8.341, 8.538, 10.367], [2.139, 2.005, 9.856], [2.836, 10.711, 4.115], [4.52, 9.495, 1.775], [10.028, 9.344, 8.056], [4.261, 0.717, 1.663], [1.463, 5.617, 3.446], [3.839, 3.284, 8.221], [2.065, 9.452, 1.245], [7.367, 9.729, 1.458], [5.404, 6.419, 8.882], [8.23, 2.751, 3.899], [1.867, 6.806, 0.876], [10.754, 5.101, 7.111], [0.235, 2.269, 0.179]], "Ta": [[7.844, 5.222, 8.626], [7.42, 2.111, 5.517], [8.184, 9.086, 8.41], [1.582, 3.624, 10.85], [2.952, 10.778, 2.243], [10.096, 3.168, 7.346], [8.845, 8.58, 0.87], [0.713, 4.305, 4.87], [6.561, 5.552, 0.745], [9.367, 6.11, 5.804], [4.998, 4.985, 4.632], [0.182, 2.142, 2.054], [4.679, 4.662, 9.297], [6.282, 10.651, 5.542], [9.605, 0.373, 10.588], [3.416, 7.91, 1.111], [2.21, 2.408, 7.811], [8.532, 2.608, 2.026], [2.082, 7.224, 4.383], [6.026, 11.068, 1.742], [0.26, 8.829, 7.08], [1.298, 5.596, 7.707]], "Te": [[3.357, 2.98, 2.952], [4.632, 7.097, 7.095], [0.15, 6.187, 1.419], [2.678, 10.974, 6.067], [1.828, 11.064, 9.724], [10.934, 9.809, 3.564], [6.799, 7.877, 3.701], [5.735, 8.957, 10.596]]}}, "run_times": ["melt and quench on the learned potential PET-MAD-S 1.6 (with VASP's single points, to correct its pressure), 6 runs (98 to 101 atoms): 3,628 to 9,030 s each on 4 vCPUs (AMD EPYC, Intel Xeon).", "r²SCAN+rVV10 relaxation in VASP, 6 runs (98 to 101 atoms): 357 to 1,441 s each on 16 vCPUs (AMD EPYC, Intel Xeon).", "r²SCAN response to a field in VASP, 4 runs (98 to 101 atoms): 1,184 to 3,323 s each on 16 vCPUs (AMD EPYC, Intel Xeon).", "r²SCAN response to a field in VASP (again, by damped steps, as the Born charges had missed their sum rule), 2 runs (101 atoms): 3,050 to 3,966 s each on 16 vCPUs (AMD EPYC).", "r²SCAN+rVV10 force constants in VASP, 4 runs (98 to 101 atoms): 682 to 1,077 s each on 16 vCPUs (AMD EPYC).", "r²SCAN+rVV10 elastic constants in VASP, 6 runs (98 to 101 atoms): 624 to 1,270 s each on 16 vCPUs (AMD EPYC, Intel Xeon).", "HSE06 levels in VASP, 4 runs (98 to 101 atoms): 250 to 319 s each on 16 vCPUs (AMD EPYC, Intel Xeon).", "r²SCAN optical spectrum in VASP, 4 runs (98 to 101 atoms): 467 to 889 s each on 16 vCPUs (AMD EPYC, Intel Xeon)."]}